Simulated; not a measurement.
{"formula": "Ba3ReO5Cl2", "space_group": "Cmcm", "property": "band gap", "method": {"name": "HSE06, without phonons or spin–orbit coupling", "program": "dft", "known_error": "In our one test on a magnet of a 4d or 5d metal HSE06's gap was about 2 eV wider than the measured one, and in 44 magnetic insulators of 3d metals it missed by 0.7 eV on average."}, "notes": ["Whether the gap is direct is judged in the zone of the magnetic cell, which is twice as large as the crystal's primitive cell and folds its bands.", "Excitations within a partly filled d shell can absorb light far below this gap.", "Spin–orbit coupling, which is left out, may change this gap.", "An atomic sphere holds only a third to three quarters of a 4d or 5d ion's spin.", "The remaining notes are on the crystal's structure and ground state.", "The magnetic orders were compared without spin–orbit coupling, which is strong on Re, and can change which is lowest.", "r²SCAN can choose the wrong magnetic order, or give one to a crystal that really has none."], "values": {"band_gap_eV": 2.62, "gap_type": "indirect, but nearly direct", "least_direct_gap_eV": 2.63, "band_gap_with_spin_orbit_eV": null, "sizes_of_the_largest_moments_within_atomic_spheres_μB": {"Re": 0.35}}, "structure": {"cell": {"a": 5.808, "b": 13.97, "c": 11.478}, "sites": [["Ba", "4c", 0, 0.0986, 0.25], ["Ba", "8f", 0, 0.3477, 0.0422], ["Re", "4c", 0, 0.763, 0.25], ["O", "4c", 0, 0.8854, 0.25], ["O", "16h", 0.2217, 0.2771, 0.6374], ["Cl", "4a", 0, 0, 0], ["Cl", "4c", 0, 0.506, 0.25]], "relaxed_in": "r²SCAN", "starting_structure": "a calculated one from the Open Quantum Materials Database"}, "ground_state": {"method": "r²SCAN", "program": "dft", "energy_above_hull_meV_per_atom": 0, "band_gap_eV": 1.37, "band_gap_with_spin_orbit_eV": 1.29, "magnetic_order": "antiferromagnetic"}, "notes_on_the_results": {"notes": ["HSE06 with spin–orbit coupling isn't set up here for magnets. The change that the coupling makes in r²SCAN would leave a gap of 2.53 eV, but what it does to this partly filled shell there needn't hold in HSE06."]}, "run_times": {"this_property": ["HSE06 single point with band energies (44 atoms, 6 k-points, bands at 6 k-points, spin-polarised): 92 s on 32 vCPUs (Intel Xeon)."]}}